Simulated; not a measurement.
{"formula": "Pd8GaGe2", "space_group": "C2/m", "property": "relaxed structure and formation energy", "method": {"name": "r²SCAN", "program": "dft", "known_error": "On alloys and other crystals with few anions or none in our tests, it missed measured formation enthalpies by 0.05 eV per atom and volumes by 1.5% on average. Its competing phases and elements may have used any of our builds. Put on one zero, their energies agreed within 0.13 meV per atom in nine of ten, but about one magnetic run in fifty ended in another state."}, "notes": ["A learned potential took the relaxation's first steps, and DFT finished it. No distortion of lower symmetry was looked for, except any that an order of spins or orbitals brings, so the crystal may be unstable against one.", "The hull is built from a list of measured and predicted phases of these elements, in the same method. Most of those were relaxed by a learned potential and then loosely by DFT, which in a few left the potential's cell as it was.", "In our tests the cohesive energies of 22 transition metals missed by 0.4 eV per atom on average, and a compound carries its elements' errors in proportion.", "The states at the Fermi level are averaged over about 0.1 eV.", "A label such as Pd1 counts that element's sites, in the structure's order.", "The formation energy is relative to fcc Pd (ferromagnetic in r²SCAN, unlike the real metal; the moments lower that metal by about 10 meV per Pd atom), α-Ga and diamond Ge.", "Our list of phases has no other structure of this formula, so none was compared."], "structure": {"cell": {"a": 14.388, "b": 4.084, "c": 6.012, "beta": 110.32}, "sites": [["Pd", "4i", 0.0938, 0, 0.4607], ["Pd", "4i", 0.1721, 0, 0.9572], ["Pd", "4i", 0.3087, 0, 0.7102], ["Pd", "4i", 0.472, 0, 0.2189], ["Ga", "2a", 0, 0, 0], ["Ge", "4i", 0.3198, 0, 0.315]], "relaxed_in": "r²SCAN", "before_relaxation": {"source": "a calculated one from the Alexandria database", "space_group": "C2/m", "cell": {"a": 14.421, "b": 4.142, "c": 6.07, "beta": 110.37}, "sites": [["Pd", "4i", 0.0946, 0, 0.4601], ["Pd", "4i", 0.1721, 0, 0.9559], ["Pd", "4i", 0.3109, 0, 0.7153], ["Pd", "4i", 0.4722, 0, 0.2206], ["Ga", "2a", 0, 0, 0], ["Ge", "4i", 0.3191, 0, 0.3166]]}}, "values": {"formation_energy_eV_per_atom": -0.466, "energy_above_hull_meV_per_atom": 29, "cohesive_energy_eV_per_atom": 4.41, "band_gap_eV": 0.0, "states_at_fermi_level_per_eV_per_atom": 0.4, "unenhanced_sommerfeld_coefficient_mJ_per_K2_per_mol_of_atoms": 0.94, "density_g_per_cm3": 10.69, "volume_Å3_per_atom": 15.06, "magnetic_order": "none", "dimensions_of_bonding": 3, "is_polar": false, "nearest_neighbours_Å": {"Pd–Ge": 2.44, "Pd–Ga": 2.54}, "neighbours": {"Pd1": "2 Ge at 2.52 Å, 1 Ga at 2.63 Å and 9 Pd at 2.75 to 3.17 Å", "Pd2": "3 Ge (1 at 2.44 and 2 at 2.64 Å), 1 Ga at 2.58 Å and 8 Pd at 2.80 to 2.94 Å [distorted cuboctahedron]", "Pd3": "3 Ge (1 at 2.44 and 2 at 2.72 Å) and 10 Pd at 2.80 to 3.23 Å", "Pd4": "1 Ge at 2.45 Å, 2 Ga at 2.54 Å and 10 Pd at 2.75 to 3.19 Å", "Ga": "8 Pd (4 at 2.54, 2 at 2.58 and 2 at 2.63 Å) [distorted cube]", "Ge": "9 Pd at 2.44 to 2.72 Å"}, "lowest_mixture_of_other_formulas": [{"formula": "Pd3Ge", "space_group": "Pnma", "share_of_atoms": 0.727, "formation_energy_eV_per_atom": -0.439, "structure_is_by_analogy": true}, {"formula": "Pd2Ga", "space_group": "Pnma", "share_of_atoms": 0.273, "formation_energy_eV_per_atom": -0.645, "structure_is_from": "the Materials Project"}], "energy_above_that_mixture_meV_per_atom": 29}, "notes_on_the_results": {"notes": ["The relaxed crystal is itself among the listed phases, one from Alexandria.", "No lower state came from starting with parallel spins."]}, "run_times": {"relaxation_and_ground_state": ["The learned potential PET-MAD, first guess at the structure, which DFT may not use (11 atoms): 18 s on 4 vCPUs (AMD EPYC).", "r²SCAN single point, 4 runs (11 atoms): from 17 s (192 k-points, light settings) to 38 s (192 k-points, spin-polarised, light settings) on 4 vCPUs (Intel Xeon), summing to 2.0 min.", "r²SCAN single point (11 atoms, 192 k-points, spin-polarised, light settings): 15 s on 16 vCPUs (Intel Xeon).", "r²SCAN relaxation, 2 runs (11 atoms, 6 steps): 25 s (243 k-points) and 1.9 min (560 k-points) on 4 vCPUs.", "r²SCAN single point with band energies (11 atoms, 315 k-points, bands at 431 k-points): 24 s on 16 vCPUs (Intel Xeon).", "Together these used 29 vCPU-minutes."]}}